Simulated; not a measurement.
{"subject": "A step of wet etching: the Si–O bond of Si(OSiH₃)₂(OH)–OSiH₃, attacked in water by H₂F₃⁻, with 3 further water molecules", "context": "The cluster is a free molecule that stands for one site of SiO₂, with no lattice to hold it. The etchant is met in concentrated HF. Clusters and etchants are crossed systematically, so this needn't be a workable etch, and one step's rate isn't a film's etch rate.", "cluster_smiles": "O[Si:1](O[SiH3])(O[SiH3])[O:2][SiH3]", "etchant_smiles": "[F-:3].F.F", "numbered_atoms": "1 is the centre, 2 leaves it, and 3 or an atom like it attacks. Protons on N, O, S and halogens are free to move, so the names are of the starting forms.", "total_charge": -1, "method": {"search": "A learned potential (OrbMol-v2), with a correction for the solvent that we fitted to DFT, searched at random for the complexes, intermediates and saddles, with protons passing directly or by way of the other molecules. It kept only paths on which the named etchant breaks the named bond, though a water may bind the centre too, and which leave the cluster's other bonds whole. So an attack by another of the molecules, on another bond or on a capping group may be faster. Most of that search ran on a quicker network that we taught to copy the potential, which then refined the lowest. All structures are closed shells, so no path by way of radicals, or of the solid's own electrons and holes, was searched.", "structures_and_vibrations": "B3LYP-D4 in PySCF, in a C-PCM continuum of water with SMD's radii (but at least 2 Å for metals), then converged the lowest candidates, followed each saddle downhill to both its ends by relaxations in short steps, and gave the vibrations, by differences of its forces. Its basis is def2-SVP on H to F, and def2-TZVP on heavier atoms without the main groups' f functions, with diffuse functions on N, chalcogens and halogens. Every structure, vibration and energy here is from DFT or beyond. ", "energies": "Final energies are single points by PySCF, in the def2-TZVPD basis with density fitting, in SMD's continuum of water at 25 °C, with SMD18's radii for Br and I and at least 2 Å for each metal. Elements past Kr have def2's scalar-relativistic core potentials, and there is no other relativity, no spin–orbit coupling and no counterpoise correction. The second continuum is C-PCM, with 1.2 times the van der Waals radii (1.32 Å for H, and at least 2.4 Å for metals) and no surface tensions. The values in a vacuum are on the same structures. There most ions with two or more negative charges don't bind their last electrons, which only the basis holds in. CCSD(T) is a composite estimate of its basis limit in a vacuum, with ωB97M-V's solvation energy added: Hartree–Fock in quadruple zeta, MP2's correlation extrapolated from triple and quadruple zeta (both by PySCF), and Psi4's DLPNO-CCSD(T) less its local MP2 in triple zeta, with its normal cut-offs, but for a tight one on pairs and looser ones on triples. The bases are jun-cc-pV(n+d)Z for H, B to F and Al to Cl, cc-pwCVnZ for the d block, and aug-cc-pwCVnZ less its highest diffuse shell for the heavier p block, with core potentials from Cu on. The d block's outer cores and the heavier p block's d shells are correlated, and other cores are frozen. On 14 small reactions of ours, the local approximation was 0.014 eV (0.6% of their mean size) from canonical CCSD(T) on average, and at most 0.04 eV (3%), and bound every complex a little too weakly.", "charges_and_bond_orders": "Charges, Wiberg's bond orders (both in intrinsic atomic orbitals) and frontier levels are ωB97M-V's in SMD. Atoms are numbered by their lines in that point's own structure, and angles are in degrees.", "free_energies": "A free energy adds to each method's energy the zero-point and thermal terms of a rigid rotor and harmonic oscillator, with Grimme's free-rotor entropy for soft modes, at 1 mol/L. Each state is the lowest arrangement that was found for it, with no symmetry number or entropy of conformers, so values are for one bond. Changes of conformer and of hydrogen bonds, the moves of protons away from an intermediate's centre or within the reactants' and products' complexes, and a metal's uptake of water are all taken to be fast.", "barriers_and_rates": "The barrier is the largest rise in free energy along the path, from the separate reactants, their complex, or any intermediate that is reached before that rise's top. B3LYP-D4, with estimated thermal terms, judges which minima off the path are so reached. But where such a minimum seemed deep enough to raise the barrier, and its way in lay within about 30 kJ/mol of that top, ωB97M-V at 25 °C settles it for all methods. Every method's barrier is along the path that is lowest by ωB97M-V, which needn't be its own lowest. Rates are Eyring's, with no tunnelling or recrossing. The continuum is that of pure water at 25 °C at every temperature, which is a rough stand-in for a hot or concentrated bath, and its own entropy is counted in the energy. Bringing molecules together costs a gas's entropy here, so a barrier from the separate reactants probably grows too fast with temperature, by roughly 15 kJ/mol in 100 K, and these rates give no reliable activation energy."}, "known_errors": "These calculations missed their check against measurements, in every method. On 31 measured rates of molecules in water, ωB97M-V's barriers are 13 kJ/mol (17%) off on average, which is over a hundredfold in rate. It orders 49 of 53 clearly different pairs of molecules' rates rightly, but its differences are about as far off as the measured ones are large. Against 19 etch rates of Si, Ge and their compounds, each taken as one site's barrier, it's 27 kJ/mol (30%) off, and orders only 16 of 21 clear pairs rightly, so it doesn't predict selectivities. Its 22 activation energies are 30 kJ/mol (51%) too low on average. No molecule tested an oxidation, fluoride's attack on Si, or any bond of Si or Ge but Si–O, and nothing tested HfO₂, ZrO₂, a low-k film or any III–V compound but AlN. For Si–O bonds, ωB97M-V's barriers are 13 kJ/mol (19%) too high on average for four methylsiloxanes with H₃O⁺ and OH⁻, but 30 (30%) too low against six etch rates of silica. In our own tests, three new searches in place of the one, with an earlier and less thorough way of following them up, moved 102 barriers by 4 kJ/mol (6%) on average, 13 of them by over 10, and by at most 26. Converging and vibrating the structures again in a triple-zeta basis on every atom moved 21 smaller cases' barriers by 1.2 kJ/mol (1.4%) on average, and by at most 4. The forces leave out the grid's response. Adding it, on a finer grid, moved 34 structures' free energies by 0.3 kJ/mol on average (0.4% of a typical barrier), and by at most 3.", "separate_reactants": {"about": "The zero of every level is the cluster alone at 1 mol/L, and the etchant together with its waters at 1 mol/L, each in the continuum.", "cluster": {"centre": "Si2", "centre's_charge": 1.96, "centre's_neighbours": [{"atoms": "Si2–O7", "group": "O(Si), which leaves", "length_ang": 1.622, "bond_order": 0.72, "charge": -1.02, "hydrogen_bonds_accepted": 0}, {"atoms": "Si2–O1", "group": "OH", "length_ang": 1.63, "bond_order": 0.76, "charge": -0.91, "hydrogen_bonds_accepted": 0, "angle_from_the_leaving_atom": 111}, {"atoms": "Si2–O3", "group": "O(Si)", "length_ang": 1.622, "bond_order": 0.72, "charge": -1.02, "hydrogen_bonds_accepted": 0, "angle_from_the_leaving_atom": 109}, {"atoms": "Si2–O5", "group": "O(Si)", "length_ang": 1.616, "bond_order": 0.73, "charge": -1.02, "hydrogen_bonds_accepted": 0, "angle_from_the_leaving_atom": 110}], "highest_filled_eV": -11.045, "lowest_empty_eV": 0.694}, "etchant_with_its_waters": {"molecules": "HF₂⁻ + HF + 3 H₂O", "highest_filled_eV": -11.493}}, "mechanism": "associative: the centre takes a new group, and the bond breaks afterwards", "lowest_path_found": [{"point": "the reactants' complex", "molecules": "Si₄H₁₀O₄ + HF₂⁻ + F⁻ + H₃O⁺ + 2 H₂O", "free_energy_at_25_C_kJ_per_mol": {"ωB97M-V": 27.0, "PBE0-D3(BJ)": 20.1, "r²SCAN-D4": 15.1, "LC-ωPBE-D3(BJ)": 26.1}, "energy_without_thermal_terms_by_ωB97M-V_kJ_per_mol": -37.4, "centre": "Si2", "centre's_charge": 1.94, "centre's_neighbours": [{"atoms": "Si2–O7", "group": "O(Si), which leaves", "length_ang": 1.643, "bond_order": 0.68, "charge": -1.01, "hydrogen_bonds_accepted": 1}, {"atoms": "Si2–O1", "group": "OH", "length_ang": 1.61, "bond_order": 0.82, "charge": -0.94, "hydrogen_bonds_accepted": 0, "angle_from_the_leaving_atom": 112}, {"atoms": "Si2–O3", "group": "O(Si)", "length_ang": 1.622, "bond_order": 0.72, "charge": -1.01, "hydrogen_bonds_accepted": 0, "angle_from_the_leaving_atom": 106}, {"atoms": "Si2–O5", "group": "O(Si)", "length_ang": 1.624, "bond_order": 0.73, "charge": -1.01, "hydrogen_bonds_accepted": 0, "angle_from_the_leaving_atom": 108}]}, {"point": "saddle 1", "what": "Between the two ends of its descents, Si2–F10 forms, H25 moves from F10 to F11 and H30 moves from O13 to F9.", "unstable_mode_per_cm": "122i", "that_mode_mostly_changes": ["Si2–F10"], "free_energy_at_25_C_kJ_per_mol": {"ωB97M-V": 43.9, "PBE0-D3(BJ)": 56.2, "r²SCAN-D4": 39.9, "LC-ωPBE-D3(BJ)": 55.6, "ωB97M-V in C-PCM": 53.2}, "energy_without_thermal_terms_by_ωB97M-V_kJ_per_mol": -33.2, "centre": "Si2", "centre's_charge": 1.89, "centre's_neighbours": [{"atoms": "Si2–O7", "group": "O(Si), which leaves", "length_ang": 1.704, "bond_order": 0.6, "charge": -1.01, "hydrogen_bonds_accepted": 1}, {"atoms": "Si2–O1", "group": "OH", "length_ang": 1.644, "bond_order": 0.76, "charge": -0.92, "hydrogen_bonds_accepted": 0, "angle_from_the_leaving_atom": 99}, {"atoms": "Si2–O3", "group": "O(Si)", "length_ang": 1.641, "bond_order": 0.7, "charge": -1.01, "hydrogen_bonds_accepted": 0, "angle_from_the_leaving_atom": 96}, {"atoms": "Si2–O5", "group": "O(Si)", "length_ang": 1.643, "bond_order": 0.7, "charge": -1.01, "hydrogen_bonds_accepted": 0, "angle_from_the_leaving_atom": 97}, {"atoms": "Si2–F10", "group": "F", "length_ang": 2.102, "bond_order": 0.24, "charge": -0.59, "hydrogen_bonds_accepted": 1, "angle_from_the_leaving_atom": 179}], "other_changing_bonds": [{"atoms": "F9–H30", "length_ang": 1.065, "bond_order": 0.49}, {"atoms": "F10–H25", "length_ang": 1.309, "bond_order": 0.27}, {"atoms": "F11–H25", "length_ang": 1.027, "bond_order": 0.54}, {"atoms": "O13–H30", "length_ang": 1.311, "bond_order": 0.34}]}, {"point": "intermediate 1", "what": "an adduct", "molecules": "Si₄H₁₀O₄F⁻ + 2 HF + 3 H₂O", "free_energy_at_25_C_kJ_per_mol": {"PBE0-D3(BJ)": 42.1, "r²SCAN-D4": 26.7, "LC-ωPBE-D3(BJ)": 43.7, "ωB97M-V in C-PCM": 42.5}, "energy_without_thermal_terms_by_ωB97M-V_kJ_per_mol": -52.0, "centre": "Si2", "centre's_charge": 1.89, "centre's_neighbours": [{"atoms": "Si2–O7", "group": "O(Si), which leaves", "length_ang": 1.771, "bond_order": 0.52, "charge": -1.01, "hydrogen_bonds_accepted": 1}, {"atoms": "Si2–O1", "group": "OH", "length_ang": 1.683, "bond_order": 0.69, "charge": -0.87, "hydrogen_bonds_accepted": 1, "angle_from_the_leaving_atom": 92}, {"atoms": "Si2–O3", "group": "O(Si)", "length_ang": 1.668, "bond_order": 0.67, "charge": -1.02, "hydrogen_bonds_accepted": 0, "angle_from_the_leaving_atom": 92}, {"atoms": "Si2–O5", "group": "O(Si)", "length_ang": 1.666, "bond_order": 0.67, "charge": -1.01, "hydrogen_bonds_accepted": 0, "angle_from_the_leaving_atom": 91}, {"atoms": "Si2–F9", "group": "F", "length_ang": 1.757, "bond_order": 0.45, "charge": -0.61, "hydrogen_bonds_accepted": 1, "angle_from_the_leaving_atom": 179}]}, {"point": "saddle 2", "what": "Between the two ends of its descents, H32 moves from O12 to O7.", "unstable_mode_per_cm": "454i", "that_mode_mostly_changes": ["O12–H32", "O7–H32"], "free_energy_at_25_C_kJ_per_mol": {"ωB97M-V": 38.3, "PBE0-D3(BJ)": 45.1, "r²SCAN-D4": 27.7, "LC-ωPBE-D3(BJ)": 47.2, "ωB97M-V in C-PCM": 45.8}, "energy_without_thermal_terms_by_ωB97M-V_kJ_per_mol": -41.7, "centre": "Si2", "centre's_charge": 1.9, "centre's_neighbours": [{"atoms": "Si2–O7", "group": "OH(Si), which leaves", "length_ang": 1.864, "bond_order": 0.42, "charge": -0.9, "hydrogen_bonds_accepted": 0}, {"atoms": "Si2–O1", "group": "OH", "length_ang": 1.661, "bond_order": 0.72, "charge": -0.89, "hydrogen_bonds_accepted": 1, "angle_from_the_leaving_atom": 91}, {"atoms": "Si2–O3", "group": "O(Si)", "length_ang": 1.661, "bond_order": 0.67, "charge": -1.0, "hydrogen_bonds_accepted": 0, "angle_from_the_leaving_atom": 86}, {"atoms": "Si2–O5", "group": "O(Si)", "length_ang": 1.657, "bond_order": 0.68, "charge": -1.02, "hydrogen_bonds_accepted": 0, "angle_from_the_leaving_atom": 89}, {"atoms": "Si2–F10", "group": "F", "length_ang": 1.714, "bond_order": 0.49, "charge": -0.63, "hydrogen_bonds_accepted": 0, "angle_from_the_leaving_atom": 178}], "other_changing_bonds": [{"atoms": "O7–H32", "length_ang": 1.163, "bond_order": 0.46}, {"atoms": "O12–H32", "length_ang": 1.257, "bond_order": 0.38}]}, {"point": "intermediate 2", "what": "an adduct", "molecules": "Si₄H₁₁O₄F + HF₂⁻ + 3 H₂O", "free_energy_at_25_C_kJ_per_mol": {"ωB97M-V": 34.9, "PBE0-D3(BJ)": 42.6, "r²SCAN-D4": 28.3, "LC-ωPBE-D3(BJ)": 42.5, "ωB97M-V in C-PCM": 39.6}, "energy_without_thermal_terms_by_ωB97M-V_kJ_per_mol": -40.9, "centre": "Si2", "centre's_charge": 1.91, "centre's_neighbours": [{"atoms": "Si2–O7", "group": "OH(Si), which leaves", "length_ang": 1.904, "bond_order": 0.38, "charge": -0.86, "hydrogen_bonds_accepted": 0}, {"atoms": "Si2–O1", "group": "OH", "length_ang": 1.654, "bond_order": 0.73, "charge": -0.9, "hydrogen_bonds_accepted": 1, "angle_from_the_leaving_atom": 90}, {"atoms": "Si2–O3", "group": "O(Si)", "length_ang": 1.655, "bond_order": 0.67, "charge": -1.01, "hydrogen_bonds_accepted": 0, "angle_from_the_leaving_atom": 85}, {"atoms": "Si2–O5", "group": "O(Si)", "length_ang": 1.652, "bond_order": 0.69, "charge": -1.02, "hydrogen_bonds_accepted": 0, "angle_from_the_leaving_atom": 87}, {"atoms": "Si2–F10", "group": "F", "length_ang": 1.704, "bond_order": 0.5, "charge": -0.62, "hydrogen_bonds_accepted": 0, "angle_from_the_leaving_atom": 178}]}, {"point": "saddle 3", "what": "Between the two ends of its descents, Si2–O7 breaks.", "unstable_mode_per_cm": "78i", "that_mode_mostly_changes": ["Si2–O7"], "free_energy_at_25_C_kJ_per_mol": {"ωB97M-V": 38.5, "PBE0-D3(BJ)": 47.5, "r²SCAN-D4": 36.1, "LC-ωPBE-D3(BJ)": 47.4, "ωB97M-V in C-PCM": 42.1}, "energy_without_thermal_terms_by_ωB97M-V_kJ_per_mol": -37.6, "centre": "Si2", "centre's_charge": 1.94, "centre's_neighbours": [{"atoms": "Si2–O7", "group": "OH(Si), which leaves", "length_ang": 2.163, "bond_order": 0.24, "charge": -0.87, "hydrogen_bonds_accepted": 0}, {"atoms": "Si2–O1", "group": "OH", "length_ang": 1.634, "bond_order": 0.76, "charge": -0.89, "hydrogen_bonds_accepted": 1, "angle_from_the_leaving_atom": 86}, {"atoms": "Si2–O3", "group": "O(Si)", "length_ang": 1.638, "bond_order": 0.69, "charge": -1.01, "hydrogen_bonds_accepted": 0, "angle_from_the_leaving_atom": 81}, {"atoms": "Si2–O5", "group": "O(Si)", "length_ang": 1.633, "bond_order": 0.72, "charge": -1.01, "hydrogen_bonds_accepted": 0, "angle_from_the_leaving_atom": 85}, {"atoms": "Si2–F10", "group": "F", "length_ang": 1.662, "bond_order": 0.55, "charge": -0.62, "hydrogen_bonds_accepted": 0, "angle_from_the_leaving_atom": 178}]}, {"point": "the products' complex", "molecules": "Si₃H₇O₃F + SiH₄O + HF₂⁻ + 3 H₂O", "free_energy_at_25_C_kJ_per_mol": {"ωB97M-V": 20.0, "PBE0-D3(BJ)": 24.1, "r²SCAN-D4": 12.7, "LC-ωPBE-D3(BJ)": 29.6, "ωB97M-V in C-PCM": 26.8}, "energy_without_thermal_terms_by_ωB97M-V_kJ_per_mol": -58.2, "centre": "Si2", "centre's_charge": 2.0, "centre's_neighbours": [{"atoms": "Si2–O7", "group": "OH(Si), which leaves", "length_ang": 3.536, "bond_order": 0, "charge": -0.91, "hydrogen_bonds_accepted": 1}, {"atoms": "Si2–O1", "group": "OH", "length_ang": 1.616, "bond_order": 0.79, "charge": -0.92, "hydrogen_bonds_accepted": 1}, {"atoms": "Si2–O3", "group": "O(Si)", "length_ang": 1.602, "bond_order": 0.75, "charge": -1.01, "hydrogen_bonds_accepted": 0}, {"atoms": "Si2–O5", "group": "O(Si)", "length_ang": 1.609, "bond_order": 0.74, "charge": -1.01, "hydrogen_bonds_accepted": 0}, {"atoms": "Si2–F10", "group": "F", "length_ang": 1.611, "bond_order": 0.62, "charge": -0.58, "hydrogen_bonds_accepted": 0}]}], "barrier": {"at_25_C_kJ_per_mol": {"ωB97M-V": 43.9, "PBE0-D3(BJ)": 56.2, "r²SCAN-D4": 39.9, "LC-ωPBE-D3(BJ)": 55.6, "ωB97M-V in C-PCM": 53.2}, "range_over_the_methods_kJ_per_mol": 16.3, "that_range_as_percent_of_ωB97M-V's_barrier": 37, "by_ωB97M-V_it_runs": "from the separate reactants to saddle 1", "its_parts_by_ωB97M-V_kJ_per_mol": {"energy_in_a_vacuum": -78.7, "the_continuum": 45.5, "zero_point_energy": 12.1, "thermal_enthalpy": -3.2, "minus_T_times_entropy": 68.2}, "the_same_rise_by_the_structures'_B3LYP-D4_kJ_per_mol": 63.5}, "rates": [{"celsius": 25, "barrier_by_ωB97M-V_kJ_per_mol": 43.9, "log10_of_the_rate_per_second_with_1_mol_per_L_of_etchant": {"ωB97M-V": 5.1, "PBE0-D3(BJ)": 2.9, "r²SCAN-D4": 5.8, "LC-ωPBE-D3(BJ)": 3.1, "ωB97M-V in C-PCM": 3.5}, "log10_of_the_dilute_rate_constant_from_the_separate_reactants_by_ωB97M-V_L_per_mol_s": 5.1}, {"celsius": 80, "barrier_by_ωB97M-V_kJ_per_mol": 55.8, "log10_of_the_rate_per_second_with_1_mol_per_L_of_etchant": {"ωB97M-V": 4.6, "PBE0-D3(BJ)": 2.8, "r²SCAN-D4": 5.2, "LC-ωPBE-D3(BJ)": 2.9, "ωB97M-V in C-PCM": 3.2}}], "net_reaction": {"about": "That bond's reaction with the neutral reagent, between separate molecules in the continuum with no explicit water, each at 1 mol/L but for water, which is pure. Against eight measured equilibria, ωB97M-V's net reactions are 28 kJ/mol (109%) too favourable for the four in which HF replaces a borate's OH, and 6 (47%) off on average for the rest. Against the NBS tables (Wagman et al., J. Phys. Chem. Ref. Data 11, Suppl. 2, 1982), ωB97M-V in SMD hydrates a lone HF 14 kJ/mol (43%) too weakly, and a water 4 kJ/mol (16%) too strongly, which by itself makes the side with HF too high.", "smiles": "F + O[Si](O[SiH3])(O[SiH3])O[SiH3] >> O[SiH3] + O[Si](F)(O[SiH3])O[SiH3]", "free_energy_at_25_C_kJ_per_mol": {"ωB97M-V": -27.0, "PBE0-D3(BJ)": -24.5, "r²SCAN-D4": -29.9, "LC-ωPBE-D3(BJ)": -22.6, "CCSD(T)": -26.2, "ωB97M-V in C-PCM": -24.2}, "energy_without_thermal_terms_by_ωB97M-V_kJ_per_mol": -20.9}, "other_saddles_or_held_points": {"about": "These are the structures' own B3LYP-D4 energies, with no thermal terms, above the reactants' complex. None is on the paths above.", "list": [{"between": ["the products' complex", "intermediate 1"], "is_a_saddle": true, "energy_kJ_per_mol": 25.8, "changing_bonds_ang": ["Si–O 1.91", "O–H 1.21", "O–H 1.21"]}, {"between": ["intermediate 1", "an adduct"], "is_a_saddle": true, "energy_kJ_per_mol": 29.2, "changing_bonds_ang": ["O–H 1.17", "F–H 1.17", "F–H 1.11", "O–H 1.25"]}, {"between": ["the reactants' complex", "an adduct"], "is_a_saddle": true, "energy_kJ_per_mol": 52.4, "changing_bonds_ang": ["Si–F 2.10", "F–H 1.48", "O–H 1.03"]}]}, "starts_in_the_search": 9309, "series": ["Si–OSiH₃, with OH or OSiH₃ on the centre, in which what changes is the number of OSiH₃ groups on the centre", "Si(OSiH₃)₂R–OSiH₃, in which what changes is the group R on the centre", "Si(OH)–OSiH₃, with OSiH₃ or NHSiH₃ on the centre, in which what changes is the number of NHSiH₃ groups on the centre", "M(OSiH₃)₂(OH)–OSiH₃, in which what changes is the element M", "Si(OSiH₃)₂(OH)–OSiH₃ with each etchant"], "structures_ang": {"the separate cluster": ["O -2.136 1.673 -0.412", "Si -0.853 0.694 -0.181", "O -0.679 -0.334 -1.424", "Si -0.400 -1.881 -1.924", "O -1.164 -0.119 1.180", "Si -0.639 -0.753 2.608", "O 0.509 1.562 -0.025", "Si 2.131 1.660 -0.311", "H -2.162 2.243 -1.194", "H -0.120 -2.741 -0.749", "H 0.766 -1.879 -2.837", "H -1.598 -2.378 -2.639", "H -0.802 -2.225 2.562", "H 0.788 -0.408 2.813", "H -1.459 -0.191 3.706", "H 2.403 2.894 -1.083", "H 2.575 0.473 -1.080", "H 2.839 1.712 0.989"], "the reactants' complex": ["O 2.134 0.541 -1.394", "Si 1.582 0.249 0.091", "O 2.824 -0.095 1.075", "Si 4.215 -0.932 1.355", "O 0.502 -0.964 0.069", "Si -0.356 -2.016 1.008", "O 0.839 1.564 0.739", "Si 1.110 2.616 1.998", "F 0.626 0.296 -3.399", "F -3.596 0.710 0.933", "F -4.167 -1.290 -0.009", "O -1.718 1.894 -0.507", "O -2.733 -1.774 -2.161", "O -1.630 0.528 -2.705", "H 1.533 0.444 -2.200", "H 4.709 -0.550 2.696", "H 3.941 -2.388 1.312", "H 5.225 -0.586 0.326", "H 0.571 -2.750 1.903", "H -1.044 -2.966 0.107", "H -1.346 -1.274 1.822", "H 2.410 3.300 1.809", "H 0.004 3.597 1.978", "H 1.116 1.873 3.279", "H -3.883 -0.288 0.470", "H -2.025 -0.382 -2.497", "H -2.394 1.463 0.074", "H -0.865 1.800 -0.039", "H -3.268 -1.637 -1.336", "H -2.082 -2.455 -1.933", "H -0.582 0.409 -3.026", "H -1.650 1.065 -1.838"], "saddle 1": ["O -0.890 -1.336 0.329", "Si -0.739 0.288 0.123", "O 0.738 0.989 0.260", "Si 1.643 1.785 1.377", "O -2.053 1.223 0.437", "Si -2.929 1.726 1.737", "O -0.816 0.360 -1.577", "Si -2.046 0.717 -2.608", "F -0.302 -3.040 -1.714", "F -0.621 0.215 2.221", "F 0.630 -1.567 3.066", "O 2.550 -2.114 1.147", "O 1.950 -2.321 -1.483", "O 1.714 0.097 -2.643", "H -0.815 -1.880 -0.483", "H 0.848 2.819 2.081", "H 2.737 2.452 0.629", "H 2.249 0.861 2.363", "H -4.068 2.501 1.183", "H -3.473 0.587 2.513", "H -2.145 2.618 2.622", "H -1.594 0.357 -3.974", "H -2.379 2.163 -2.580", "H -3.266 -0.063 -2.279", "H 0.063 -0.792 2.700", "H 1.850 -1.917 1.805", "H 2.146 -2.206 -0.514", "H 3.230 -1.440 1.301", "H 2.287 0.780 -2.263", "H 0.715 -2.740 -1.618", "H 0.819 0.283 -2.272", "H 1.966 -1.409 -1.886"], "intermediate 1": ["O -0.524 -1.095 -1.139", "Si 0.690 -0.372 -0.223", "O 0.623 1.265 0.092", "Si 0.398 2.164 1.448", "O 2.037 -1.234 0.241", "Si 3.539 -1.501 -0.369", "O -0.121 -0.766 1.301", "Si 0.396 -1.721 2.533", "F 1.467 0.014 -1.751", "F -3.076 1.775 -0.599", "F -3.035 -2.176 -0.091", "O -1.942 0.806 -2.453", "O 0.364 2.032 -3.197", "O -2.758 -0.196 1.245", "H -1.216 -1.559 -0.637", "H 1.283 1.712 2.551", "H -1.008 2.135 1.916", "H 0.749 3.563 1.100", "H 4.272 -0.229 -0.584", "H 4.273 -2.311 0.634", "H 3.487 -2.257 -1.645", "H 1.623 -1.201 3.186", "H 0.638 -3.121 2.102", "H -0.693 -1.733 3.545", "H -2.564 1.374 -1.436", "H -2.985 -1.328 0.488", "H -1.205 1.386 -2.782", "H -1.460 0.033 -2.054", "H 0.866 1.368 -2.674", "H 0.540 2.879 -2.760", "H -1.775 -0.282 1.365", "H -2.884 0.575 0.644"], "saddle 2": ["O 0.640 -1.207 0.544", "Si -0.784 -0.728 -0.165", "O -1.512 -1.605 -1.373", "Si -2.690 -2.752 -1.471", "O -1.425 0.736 0.272", "Si -2.422 1.249 1.476", "O 0.140 0.134 -1.535", "Si -0.098 -0.126 -3.170", "F 3.212 -0.429 -0.062", "F -1.661 -1.562 1.048", "F 3.945 -0.207 2.119", "O 1.855 1.656 -0.774", "O 1.302 0.224 2.874", "O 1.047 2.621 1.574", "H 1.500 -0.959 0.144", "H -3.967 -2.255 -0.904", "H -2.878 -3.047 -2.911", "H -2.288 -3.994 -0.768", "H -2.546 2.720 1.343", "H -3.771 0.643 1.348", "H -1.871 0.931 2.816", "H 0.275 -1.499 -3.570", "H -1.484 0.186 -3.578", "H 0.824 0.831 -3.832", "H 3.631 -0.317 1.117", "H 2.520 0.962 -0.505", "H 1.670 3.248 1.970", "H 1.559 2.082 0.085", "H 2.270 0.095 2.806", "H 0.956 -0.347 2.152", "H 1.125 1.796 2.121", "H 0.926 0.920 -1.192"], "intermediate 2": ["O 0.807 -1.240 0.564", "Si -0.690 -0.794 0.021", "O -1.414 -1.624 -1.214", "Si -2.435 -2.906 -1.378", "O -1.347 0.617 0.574", "Si -2.318 1.049 1.831", "O 0.107 0.234 -1.368", "Si 0.043 -0.119 -3.010", "F 3.074 -0.902 -0.733", "F -1.454 -1.729 1.224", "F 3.750 1.256 -1.049", "O 1.348 2.242 -0.624", "O 1.391 -0.070 2.983", "O 1.053 2.483 2.052", "H 1.607 -1.040 0.017", "H -3.745 -2.623 -0.745", "H -2.627 -3.115 -2.832", "H -1.851 -4.130 -0.779", "H -3.654 0.416 1.706", "H -1.722 0.672 3.135", "H -2.476 2.521 1.775", "H 0.566 -1.474 -3.274", "H -1.328 0.038 -3.538", "H 0.929 0.889 -3.639", "H 3.423 0.163 -0.896", "H 2.293 1.981 -0.767", "H 1.743 3.035 2.450", "H 1.245 2.346 0.361", "H 0.679 -0.302 3.598", "H 1.187 -0.573 2.158", "H 1.185 1.581 2.443", "H 0.629 1.116 -1.043"], "saddle 3": ["O 0.787 -1.246 0.928", "Si -0.760 -1.040 0.447", "O -1.311 -1.822 -0.883", "Si -2.245 -3.124 -1.270", "O -1.569 0.296 0.924", "Si -2.305 1.622 0.281", "O 0.051 0.251 -1.089", "Si 0.037 -0.133 -2.712", "F 2.954 -1.032 -0.465", "F -1.411 -2.058 1.587", "F 3.886 1.040 -0.681", "O 1.507 2.205 -0.316", "O 1.452 -0.044 3.316", "O 1.110 2.501 2.373", "H 1.562 -1.073 0.327", "H -3.613 -2.956 -0.724", "H -2.300 -3.193 -2.747", "H -1.647 -4.370 -0.732", "H -1.351 2.745 0.139", "H -2.900 1.302 -1.039", "H -3.380 2.019 1.221", "H 0.665 -1.449 -2.960", "H -1.346 -0.119 -3.236", "H 0.828 0.920 -3.396", "H 3.441 0.014 -0.581", "H 2.433 1.884 -0.418", "H 1.183 1.599 2.775", "H 1.369 2.324 0.659", "H 0.816 -0.335 3.987", "H 1.217 -0.553 2.504", "H 0.203 2.788 2.556", "H 0.637 1.035 -0.775"], "the products' complex": ["O -0.231 -0.805 1.696", "Si -1.607 -1.024 0.879", "O -2.253 0.344 0.351", "Si -2.557 1.922 0.010", "O -1.479 -2.081 -0.327", "Si -1.010 -3.533 -0.952", "O 0.671 0.051 -1.603", "Si -0.337 -0.037 -2.902", "F 2.960 1.657 3.069", "F -2.655 -1.629 1.943", "F 3.560 0.838 1.003", "O 1.502 2.146 -0.240", "O 1.989 -1.257 0.418", "O 0.316 1.911 2.287", "H 0.659 -1.000 1.246", "H -3.728 1.981 -0.894", "H -2.860 2.641 1.269", "H -1.383 2.534 -0.649", "H 0.418 -3.467 -1.335", "H -1.209 -4.593 0.065", "H -1.845 -3.808 -2.141", "H -0.374 -1.458 -3.316", "H -1.713 0.415 -2.580", "H 0.168 0.790 -4.029", "H 3.263 1.271 2.118", "H 2.344 1.749 0.078", "H 0.084 0.964 2.184", "H 0.960 2.171 0.583", "H 1.616 -0.961 -0.443", "H 2.620 -0.537 0.662", "H 1.206 1.889 2.698", "H 0.906 0.915 -1.148"]}, "run_times": ["search by a learned potential (OrbMol-v2) plus a model of solvation (32 atoms): 966 s on 32 vCPUs (AMD EPYC).", "convergence of saddles, with the descents to their ends, by B3LYP-D4 in C-PCM water, in PySCF, 6 runs (32 atoms): 876 to 1,141 s each on 16 vCPUs (AMD EPYC).", "relaxation of the lowest candidates by B3LYP-D4 in C-PCM water, in PySCF, 7 runs (32 atoms): 45 to 722 s each on 16 vCPUs (AMD EPYC, Intel Xeon).", "vibrations by B3LYP-D4 in C-PCM water, in PySCF, 8 runs (32 atoms): 882 to 1,138 s each on 32 vCPUs (AMD EPYC, Intel Xeon).", "def2-TZVPD single points in PySCF, in four functionals in SMD water, and in ωB97M-V also in C-PCM and a vacuum, 11 runs (32 atoms): 748 to 1,132 s each on 8 vCPUs (AMD EPYC, Intel Xeon).", "search by a learned potential (OrbMol-v2) plus a model of solvation, 4 runs (14 to 18 atoms): 109 to 416 s each on 16 vCPUs (AMD EPYC).", "relaxation of the lowest candidates by B3LYP-D4 in C-PCM water, in PySCF (18 atoms): 395 s on 8 vCPUs (AMD EPYC).", "vibrations by B3LYP-D4 in C-PCM water, in PySCF, 2 runs (14 to 18 atoms): 130 to 315 s each on 16 vCPUs (AMD EPYC).", "relaxation of the lowest candidates by B3LYP-D4 in C-PCM water, in PySCF, 8 runs (2 to 14 atoms): 12 to 327 s each on 4 vCPUs (AMD EPYC).", "vibrations by B3LYP-D4 in C-PCM water, in PySCF, 4 runs (2 to 14 atoms): 7 to 282 s each on 4 vCPUs (AMD EPYC).", "def2-TZVPD single points in PySCF, in four functionals in SMD water, and in ωB97M-V also in C-PCM and a vacuum, 6 runs (2 to 18 atoms): 11 to 286 s each on 4 vCPUs (AMD EPYC).", "search by a learned potential (OrbMol-v2) plus a model of solvation, 2 runs (2 to 6 atoms): 11 to 18 s each on 4 vCPUs (AMD EPYC)."]}